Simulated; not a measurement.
{"formula": "MgSiAsP", "space_group": "Cc", "property": "band gap", "method": {"name": "HSE06, without phonons or spin–orbit coupling, but for the values that name the coupling", "program": "dft", "known_error": "In our tests on 150 semiconductors to which it gave 1 to 4 eV, HSE06 missed the measured gap by 0.3 eV on average, and was up to about 1 eV too narrow in ionic ones."}, "structure": {"cell": {"a": 8.232, "b": 8.231, "c": 6.595, "beta": 127.79}, "sites": [["Mg", "4a", 0, 0.1316, 0], ["Si", "4a", 0.0119, 0.3803, 0.4997], ["As", "4a", 0.152, 0.1431, 0.7497], ["P", "4a", 0.1127, 0.3967, 0.2502]], "relaxed_in": "r²SCAN", "starting_structure": "a calculated one from the Open Quantum Materials Database"}, "values": {"band_gap_eV": 1.86, "gap_type": "direct", "valence_top_at": "Γ", "conduction_bottom_at": "Γ", "least_direct_gap_eV": 1.86, "band_gap_with_spin_orbit_eV": 1.85}, "ground_state": {"method": "r²SCAN", "program": "dft", "energy_above_hull_meV_per_atom": 2, "band_gap_eV": 1.53, "magnetic_order": "none"}, "notes_on_the_results": {"notes": ["The gap with spin–orbit coupling is HSE06's, less the 0.01 eV that the coupling takes from the gap in r²SCAN on this structure."]}, "run_times": {"this_property": ["HSE06 single point with band energies (8 atoms, 60 k-points, bands at 4 k-points): 44 s on 16 vCPUs (AMD EPYC).", "r²SCAN+SOC single point with band energies (8 atoms, 60 k-points, with a search for the band edges): 61 s on 16 vCPUs (AMD EPYC).", "Together these used 28 vCPU-minutes.", "Of these, the runs added for a study of the band edges with spin–orbit coupling used 16 vCPU-minutes."]}}